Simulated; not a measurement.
{"formula": "Sr2V0.875Sn0.125O4", "space_group": "I4/mmm", "property": "random alloy", "of": {"alloy": "Sr2V1-xSnxO4", "x": 0.125}, "method": {"name": "r²SCAN+U (U = 1 eV on V) on a special quasirandom cell of 112 atoms, at 0 K and without the entropy of mixing; the gap is HSE06's without spin–orbit coupling, from that cell's highest filled level to its lowest empty one", "program": "The DFT code, and icet 4.0 for the arrangement", "known_error": "In our tests on seven magnetic oxides of Ti or V, HSE06's gap was 0.9 to 2.2 eV wider than the measured one."}, "notes": ["The gap is that of one small arrangement, whose outermost levels may lie on a few atoms, so it can differ in a larger cell.", "In our tests two codes' mixing energies differed by up to 1.3 meV per atom, which here would be 0.08 eV in the interaction parameter.", "HSE06 can hold up the moments of an open d shell, and open a false gap in a compound that is really a metal, or make a real gap far too wide.", "r²SCAN+U can choose the wrong magnetic order for an end member, or give one to a crystal that really has none.", "The cell holds only 2 Sn atoms, so it is a rough stand-in for a random alloy.", "The distances are means over each shared site's 6 nearest atoms.", "The formation energy is relative to fcc Sr (ferromagnetic in r²SCAN, unlike the real metal; the moments lower that metal by about 8 meV per Sr atom), V's fitted energy, grey Sn and O₂'s fitted energy."], "caution": "Some of these results are doubtful; see the notes after them.", "values": {"band_gap_eV": 2.5, "mixing_energy_meV_per_atom": 3.6, "interaction_parameter_eV_per_shared_site": 0.229, "formation_energy_eV_per_atom": -2.971, "net_spin_moment_μB_per_atom": 0.0, "mean_sizes_of_spin_moments_in_atomic_spheres_μB": {"V": 0.77}, "density_g_per_cm3": 5.23, "volume_Å3_per_atom": 13.54, "volume_above_vegards_law_percent": 0.1, "mean_nearest_neighbour_distances_Å": {"V–O": 1.94, "Sn–O": 2.03}}, "structure": {"cell": {"a": 3.922, "c": 12.318}, "sites": [["Sr", "4e", 0, 0, 0.3587], [{"V": 0.875, "Sn": 0.125}, "2a", 0, 0, 0], ["O", "4c", 0, 0.5, 0], ["O", "4e", 0, 0, 0.1561]], "relaxed_in": "r²SCAN+U", "starting_structure": "one between the relaxed Sr2VO4 and Sr2SnO4, both begun in the structure of Sr2VO4, which is a measured one from the Crystallography Open Database"}, "ground_state": {"method": "r²SCAN+U", "program": "dft", "energy_above_hull_meV_per_atom": 9}, "notes_on_the_results": {"notes": ["By a learned potential, Sr2SnO4 would distort in this structure and gain 12 meV per atom. Its energy and volume leave that out, while the alloy's cell was free to distort, so the mixing energy may be too low, and the departure from Vegard's law may be the distortion's.", "Among measured and predicted phases the hull is of Sr3V2O8 (R-3m), another form of Sr2VO4 (I4/mmm), SrO (Fm-3m) and Sn, and lies 5 meV per atom below the end members in this structure, from which the mixing energy is taken.", "The cell's spins were started in the antiferromagnetic order that was found for Sr2VO4, with its ions' orbitals filled as in the end members. No other start was tried, so a lower state may exist, and a real alloy's spins may be disordered. The mixing energy is taken from each end member's own lowest state, which for Sr2SnO4 has no moments.", "A U can give moments to a compound with one d electron that really has none, as it does the metal SrVO₃, and VO₂, whose ions really pair. An end member here has similarly small moments, so the alloy's values may share that doubt.", "The structure is the supercell's average, in Sr2VO4's symmetry, and the atoms lie up to 0.13 Å from its sites. A learned potential took the relaxation's first steps, and DFT finished it."]}, "run_times": {"this_property": ["r²SCAN+U single point, 20 runs: from 5 s (7 atoms, 100 k-points, spin-polarised) to 1.9 min (14 atoms, 256 k-points, spin-polarised) on 4 vCPUs, summing to 7.6 min.", "r²SCAN+U single point (14 atoms, 144 k-points, spin-polarised, light settings): 7 s on 16 vCPUs (AMD EPYC).", "r²SCAN+U single point (14 atoms, 50 k-points, spin-polarised): 3 s on one H100 GPU.", "r²SCAN+U single point (112 atoms, 48 k-points, spin-polarised): 8.7 min on 32 vCPUs (AMD EPYC).", "r²SCAN+U search for the lowest filling of the orbitals, 5 runs (spin-polarised, light settings): from 4 s to 21 min (both of those: 14 atoms, 3×3×3 k-mesh) on 4 vCPUs, summing to 27 min.", "r²SCAN+U relaxation, 2 runs (spin-polarised): 24 s (7 atoms, 243 k-points, 7 steps) and 77 s (14 atoms, 120 k-points, 16 steps) on 4 vCPUs (Intel Xeon).", "r²SCAN+U relaxation, 2 runs (14 atoms, spin-polarised): 4 s (120 k-points, 3 steps) and 4 s (200 k-points, 6 steps) on one H100 GPU.", "r²SCAN+U relaxation, 3 runs (spin-polarised): from 17 s (14 atoms, 200 k-points, 2 steps) to 11 min (112 atoms, 18 k-points, 6 steps) on 16 vCPUs (AMD EPYC), summing to 12 min.", "r²SCAN+U single point (14 atoms, 48 k-points, spin-polarised): 49 s on 4 vCPUs (Intel Xeon Platinum 8375C).", "r²SCAN+U single point with band energies, 3 runs (14 atoms, 200 k-points, spin-polarised): from 22 s (bands at 17 k-points) to 68 s (bands at 128 k-points) on 4 vCPUs (Intel Xeon), summing to 2.1 min.", "r²SCAN+U single point with band energies, 2 runs (112 atoms, 48 k-points, spin-polarised): 12 min (bands at 37 k-points) and 21 min (bands at 95 k-points) on 32 vCPUs (AMD EPYC).", "The learned potential PET-MAD, first guess at the structure, which DFT may not use (7 atoms): 12 s on 4 vCPUs (AMD EPYC).", "r²SCAN single point, 3 runs (7 atoms): from 7 s (100 k-points, spin-polarised) to 9 s (400 k-points) on 4 vCPUs (AMD EPYC), summing to 23 s.", "r²SCAN relaxation, 2 runs (7 atoms): 8 s (75 k-points, 7 steps) and 9 s (100 k-points, 5 steps) on 4 vCPUs (AMD EPYC).", "r²SCAN single point with band energies, 2 runs (7 atoms, 400 k-points): 7 s (bands at 7 k-points) and 12 s (bands at 60 k-points) on 4 vCPUs (AMD EPYC).", "The learned potential PET-OMat, relaxations of the shaken end members, with the choice of their supercell (112 atoms): 57 s on 4 vCPUs (Intel Xeon).", "icet and the learned potential PET-OMat, search for a special quasirandom structure, and its relaxation to start DFT from (112 atoms): 28 s on 4 vCPUs (Intel Xeon).", "HSE06 single point with band energies (112 atoms, 4 k-points, bands at 2 k-points, spin-polarised): 10 min on 32 vCPUs (AMD EPYC).", "Together these used 34 vCPU-hours and 11 s of an H100.", "Its runs, timed or not, include those on its pure end members."]}}